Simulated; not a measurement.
{"formula": "CaPtIrO6", "space_group": "P-31c", "property": "magnetic ground state among collinear orders", "method": {"name": "r²SCAN", "program": "dft", "known_error": "On insulators without a U in our tests, it told rightly whether a magnet has a net moment or is an antiferromagnet in 124 of 135, missed measured ordered moments by 0.4 μB on average, and gave an order to 9 of 22 that really have none. Its competing phases and elements may have used one too. Put on one zero, their energies agreed within 0.13 meV per atom in nine of ten, but about one magnetic run in fifty ended in another state."}, "notes": ["The moments are spins alone, and a site's is that within a sphere whose radius is about 0.4 of its atom's shortest bond. That holds only a third to three quarters of a 4d or 5d ion's spin.", "The values with spin–orbit coupling rest on a further run, with no atom moved and the spins started along c. All the others leave it out.", "The magnetic orders were compared without spin–orbit coupling, which is strong on Ir, and can change which is lowest."], "caution": "Some of these results are doubtful; see the notes after them.", "values": {"magnetic_order": "antiferromagnetic", "kind_of_order_is_decided_in_this_method": true, "net_moment_μB_per_formula_unit": 0.0, "site_moments_μB": {"Pt": [0.14, -0.14], "Ir": [1.01, -1.01], "O": [0.2, -0.2]}, "with_spin_orbit": {"sizes_of_spin_moments_μB": {"Ir": 0.92, "O": 0.18}}, "without_it_on_the_same_k_points": {"sizes_of_spin_moments_μB": {"Ir": 1.01, "O": 0.2}}, "list_of_orders": [{"order": "the ground state's order (spins opposed in none of the Ir–Ir pairs at 5.21 Å and all at 5.78 Å)", "energy_meV_per_magnetic_atom": -7.9}, {"order": "spins opposed in none of the Ir–Ir pairs at 5.21 Å and half at 5.78 Å", "energy_meV_per_magnetic_atom": -4.1}, {"order": "parallel spins", "energy_meV_per_magnetic_atom": 0}, {"order": "spins opposed in 2/3 of the Ir–Ir pairs at 5.21 Å and 1/3 at 5.78 Å", "energy_meV_per_magnetic_atom": 12.9}]}, "structure": {"cell": {"a": 5.213, "c": 9.876}, "sites": [["Ca", "2b", 0, 0, 0], ["Pt", "2c", "1/3", "2/3", 0.25], ["Ir", "2d", "2/3", "1/3", 0.25], ["O", "12i", 0.0083, 0.3682, 0.6434]], "relaxed_in": "r²SCAN", "starting_structure": "a calculated one from the Alexandria database"}, "ground_state": {"method": "r²SCAN", "program": "dft", "energy_above_hull_meV_per_atom": 11}, "notes_on_the_results": {"notes": ["By their coarse meshes of k-points, the list's energies can be several meV off.", "Spins are parallel out to 5.21 Å, and opposed in all of the Ir–Ir pairs at 5.78 Å and in all at 7.79 Å. The spins form alternating (001) layers, 4.9 Å apart.", "This is the lowest state found from seven collinear starts. The list's distances and energies, per Ir, are from rougher runs with fewer k-points, on the structure relaxed from parallel spins. With the full k-points, and relaxed only where that promised a gain, this state lies 7.9 meV per Ir below parallel spins. Relaxing this order promised next to no gain, so its structure is the one to which the parallel start relaxed. The list leaves out further states, from +14.5 up.", "Without a U, the gap in r²SCAN of a compound with moments on an open d shell can be several times too narrow."]}}